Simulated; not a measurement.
{"formula": "Y4SiSbSe2", "space_group": "P2/m", "property": "relaxed structure and formation energy", "method": {"name": "r²SCAN+rVV10", "program": "dft"}, "notes": ["A learned potential took the relaxation's first steps, and DFT finished it. No distortion of lower symmetry was looked for, except any that an order of spins or orbitals brings, so the crystal may be unstable against one.", "The values with spin–orbit coupling rest on a further run, with no atom moved. All the others leave it out.", "The hull is built from a list of measured and predicted phases of these elements, in the same method. Most of those were relaxed by a learned potential and then loosely by DFT, which in a few left the potential's cell as it was.", "In our tests the cohesive energies of 22 transition metals missed by 0.4 eV per atom on average, and a compound carries its elements' errors in proportion.", "The states at the Fermi level are averaged over about 0.1 eV.", "A label such as Y1 counts that element's sites, in the structure's order.", "The formation energy is relative to hcp Y (ferromagnetic in r²SCAN+rVV10, unlike the real metal; the moments lower that metal by about 40 meV per Y atom), diamond Si, rhombohedral Sb and trigonal Se.", "Our list of phases has no other structure of this formula, so none was compared."], "structure": {"cell": {"a": 7.208, "b": 4.163, "c": 7.257, "beta": 109.37}, "sites": [["Y", "2m", 0.2477, 0, 0.7631], ["Y", "2n", 0.2406, 0.5, 0.2353], ["Si", "1a", 0, 0, 0], ["Sb", "1f", 0, 0.5, 0.5], ["Se", "1e", 0.5, 0.5, 0], ["Se", "1g", 0.5, 0, 0.5]], "relaxed_in": "r²SCAN+rVV10", "before_relaxation": {"source": "a calculated one from the Alexandria database", "space_group": "P2/m", "cell": {"a": 7.24, "b": 4.186, "c": 7.296, "beta": 109.39}, "sites": [["Y", "2m", 0.2478, 0, 0.7639], ["Y", "2n", 0.2402, 0.5, 0.2346], ["Si", "1a", 0, 0, 0], ["Sb", "1f", 0, 0.5, 0.5], ["Se", "1e", 0.5, 0.5, 0], ["Se", "1g", 0.5, 0, 0.5]]}}, "values": {"formation_energy_eV_per_atom": -1.643, "energy_above_hull_meV_per_atom": 39, "cohesive_energy_eV_per_atom": 5.44, "band_gap_eV": 0.0, "states_at_fermi_level_per_eV_per_atom": 0.23, "unenhanced_sommerfeld_coefficient_mJ_per_K2_per_mol_of_atoms": 0.54, "density_g_per_cm3": 5.36, "volume_Å3_per_atom": 25.68, "magnetic_order": "none", "formation_energy_with_spin_orbit_eV_per_atom": -1.643, "band_gap_with_spin_orbit_eV": 0.0, "states_at_fermi_level_with_spin_orbit_per_eV_per_atom": 0.23, "dimensions_of_bonding": 3, "is_polar": false, "nearest_neighbours_Å": {"Y–Si": 2.86, "Y–Se": 2.92, "Y–Sb": 2.98}, "neighbours": {"Y1": "1 Si at 2.86 Å, 3 Se (2 at 2.92 and 1 at 3.04 Å) and 2 Sb at 2.98 Å", "Y2": "2 Si at 2.88 Å, 3 Se (1 at 2.92 and 2 at 3.02 Å) and 1 Sb at 2.98 Å", "Si": "6 Y (2 at 2.86 and 4 at 2.88 Å) [octahedron]", "Sb": "6 Y at 2.98 Å [octahedron, angles 87 to 93°]", "Se1": "6 Y at 2.92 Å [SeY₆ octahedron]", "Se2": "6 Y (4 at 3.02 and 2 at 3.04 Å) [SeY₆ octahedron]"}, "shortest_distances_of_other_pairs_Å": {"Y–Y": 3.98}, "lowest_mixture_of_other_formulas": [{"formula": "Y3SiSe2", "space_group": "Immm", "share_of_atoms": 0.75, "formation_energy_eV_per_atom": -1.775, "structure_is_by_analogy": true}, {"formula": "YSb", "space_group": "Fm-3m", "share_of_atoms": 0.25, "formation_energy_eV_per_atom": -1.405, "structure_is_from": "the Materials Project"}], "energy_above_that_mixture_meV_per_atom": 39}, "notes_on_the_results": {"notes": ["Through its 3 Se, each Y shares edges with 3 Y, and corners with 9 Y (Y–Se–Y 87 to 180°). That count leaves out Si and Sb.", "No lower state came from starting with parallel spins."], "on_the_method": {"known_error": "On compounds with a large volume per atom in our tests, it missed measured formation enthalpies by 0.06 eV per atom and volumes by 1.7% on average. Its competing phases and elements may have used any of our builds. Put on one zero, their energies agreed within 0.13 meV per atom in nine of ten, but about one magnetic run in fifty ended in another state."}}, "run_times": {"relaxation_and_ground_state": ["The learned potential PET-MAD, first guess at the structure, which DFT may not use (8 atoms): 11 s on 4 vCPUs (AMD EPYC).", "r²SCAN+rVV10 single point, 2 runs (8 atoms): 10 s (144 k-points, light settings) and 12 s (48 k-points, spin-polarised) on 4 vCPUs (AMD EPYC).", "r²SCAN+rVV10 single point, 3 runs (8 atoms): from 6 s (144 k-points, spin-polarised, light settings) to 12 s (420 k-points) on 16 vCPUs (AMD EPYC), summing to 25 s.", "r²SCAN+rVV10 relaxation (8 atoms, 200 k-points, 5 steps): 11 s on 16 vCPUs (AMD EPYC).", "r²SCAN+rVV10 single point with band energies (8 atoms, 240 k-points, bands at 324 k-points): 11 s on 16 vCPUs (AMD EPYC).", "r²SCAN+rVV10 single point with density of states (8 atoms, 96 k-points, 768-point k-mesh for the density of states): 10 s on 16 vCPUs (AMD EPYC).", "r²SCAN+rVV10+SOC single point with density of states (8 atoms, 96 k-points, 768-point k-mesh for the density of states): 24 s on 16 vCPUs (AMD EPYC).", "Together these used 24 vCPU-minutes."]}}